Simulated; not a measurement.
{"what": "One Xe atom of 6.8 eV hits bare Pt(111), at 30° from the normal, as an ion from a plasma would", "aimed_at": "point 14 of an evenly scattered sequence, travelling at 250° from the x axis", "series": "Other records change one of the energy, the projectile, the angle, the aim and the surface.", "method": "Born–Oppenheimer dynamics on r²SCAN forces from plane-wave PAW DFT in VASP, at a cutoff of 400 eV, with the PAW files Pt and Xe_GW, the Γ point, Gaussian smearing of 0.2 eV and no dipole correction. Our script moved the atoms by velocity Verlet, with a varying time step. The slab was relaxed in r²SCAN, to forces of 0.02 eV/Å, and starts at rest, with no thermal or zero-point motion. The Xe arrives as a neutral atom with 6.8 eV far from the surface, and stands for an ion that has been neutralised on its way in. The atoms at the slab's back are on weak springs, with friction and a mass of at least 16 daltons, so that they take up the shock as a deep solid would. Atoms over 5.5 Å to the side of the first contact have a weaker friction, which takes up what would have spread sideways, unless the projectile has touched them or they're off their sites. Spin-polarised states are tried as atoms come loose, but only for H and for those with two or more unpaired electrons when free, and not always for fast ones, which can be taken out from 1 Å beyond a bond's length. If a trial's state is lower, and the atom or group that gains the moment is loose, that gets the difference back as motion, having been pulled back by too high a state. Otherwise the difference is lost. Whatever comes clear of the slab is taken out of the cell, and its energy is corrected for the rest of its way by calculating it and the slab apart. The run ends 60 fs after the last atom had 1 eV or was on its way out, or at a limit of time or steps. It goes on for up to 510 fs after the hardest collision while a halogen, or a projectile heavier than He, is driven in and most of the energy is potential, since it may then rebound. If a bond has changed, an atom other than H is over 2 Å from its place, or the slab has gained or lost an atom, it's then relaxed with its back held, which is a sudden quench.", "surface": "The slab was cut from the bulk crystal, with 5 atomic layers. The lowest 2 are held at the bulk's places. For this impact it was repeated sideways, to 2.33 times the area. The cell is Pt₁₄₀, over 187 Å², and 9.0 Å thick. Here only 28 atoms count as its back, and the rest are free.", "known_errors": "This is one trajectory, and no yield or mean. The first collision changes smoothly with the aim and the energy, but what leaves and what damage stays can change wholly with a shift of a few tenths of an Å, as a real surface's vibrations would bring. The surface is undamaged, where one under a plasma is soon disordered. The electrons stay in their ground state, so an ion's neutralisation energy and any heating of the electrons are left out. The usual cells' sizes and frictions were tested with the learned potential NEP89 and a ZBL repulsion, on 780 impacts of Ar at 25 to 75 eV on 13 surfaces, against cells of about 800 to 1,500 atoms, which for the amorphous ones were wider but no deeper. The projectile's fate was the same in 97%, and the energy that it kept differed by a mean 0.4% of the impact's. Where either cell lost an atom off its top, both lost as many in about 70%. The counts of broken bonds differed by 28% of their mean. In r²SCAN this method passed our check against measured scattering and trapping of noble gases on Pt and W, which doesn't test damage or sputtering. For Xe of 4 to 14 eV on Pt(111), the 89 of 96 trajectories that left at the measured angles lost a mean 47% of their energy, against 53% measured at 800 K (Rettner, Barker and Bethune, Phys. Rev. Lett. 67, 2183 (1991), read off a later replot). Their mean error was 11% of the loss, and 34% of its larger changes, of which 94% had the right sign. That met the mark that we had set beforehand. Of He atoms of 8, 15 and 25 eV on W(100), in a narrower cell of 64 atoms with the c(2×2) reconstruction, 0 of 32, 4 of 32, 9 of 32 weren't reflected, which a thin slab and a short run overstate, against 1%, 6%, 20% measured (van Gorkum and Kornelsen, Radiat. Eff. 52, 25 (1980)). That met the mark that we had set beforehand.", "depths": "Depths count down from the host's top, which is the highest atom of its own elements in the slab at rest, outside any loose molecule, and are negative above that. Bonds are judged by distance.", "first_atoms_near_the_line_of_flight_in_r²SCAN": [{"atom": "Pt", "depth_Å": 0.0, "off_the_line_by_Å": 2.0, "bonded_to": "9 Pt", "its_shortest_bond_Å": 2.77, "Bader_charge_e": -0.05}, {"atom": "Pt", "depth_Å": 0.0, "off_the_line_by_Å": 1.15, "bonded_to": "9 Pt", "its_shortest_bond_Å": 2.77, "Bader_charge_e": -0.05}, {"atom": "Pt", "depth_Å": 0.0, "off_the_line_by_Å": 1.63, "bonded_to": "9 Pt", "its_shortest_bond_Å": 2.77, "Bader_charge_e": -0.05}, {"atom": "Pt", "depth_Å": 2.33, "off_the_line_by_Å": 1.73, "bonded_to": "12 Pt", "its_shortest_bond_Å": 2.77, "Bader_charge_e": 0.04}], "outcome_in_r²SCAN": "The Xe is reflected, and keeps 2.86 eV (42.1% of its energy). Nothing else leaves within 383 fs. No bond is left broken or new.", "the_trajectory_in_r²SCAN": {"fs": 383, "steps": 73, "the_projectile's_greatest_depth_Å": -1.62, "its_closest_approaches_Å": {"Pt": 2.22}, "what_came_clear": [{"what": "Xe", "through": "the top", "clear_after_fs": 323, "kinetic_energy_far_away_eV": 2.86, "degrees_from_the_normal": 41, "turned_by_degrees": 110, "cost_of_the_rest_of_its_way_when_taken_out_eV": 0.04}], "greatest_kinetic_energy_of_one_of_the_slab's_atoms_eV": {"Pt": {"in_the_trajectory": 1.32, "from_a_head-on_collision_of_two_free_atoms": 6.54}}, "where_the_energy_is_at_the_end_eV": {"the_motion_of_all_that_left": 2.86, "the_motion_of_all_that_stayed": 1.99, "potential_energy": 1.14, "taken_up_by_friction": 0.79, "lost_by_the_total's_error": 0.01}, "some_steps": {"columns": ["fs", "the projectile's depth, Å", "its kinetic energy, eV", "its nearest atom, Å", "the slab's kinetic energy, eV", "the potential energy, eV"], "rows": [[1.3, -4.41, 6.85, "Pt 4.47", 0.0, -0.06], [24.0, -3.78, 6.91, "Pt 3.83", 0.0, -0.11], [44.4, -3.21, 6.92, "Pt 3.29", 0.0, -0.11], [64.9, -2.65, 6.64, "Pt 2.80", 0.0, 0.16], [86.4, -2.1, 5.32, "Pt 2.41", 0.06, 1.42], [118.7, -1.63, 1.86, "Pt 2.22", 1.31, 3.64], [160.7, -1.92, 2.44, "Pt 2.67", 1.8, 2.54], [190.7, -2.36, 2.91, "Pt 3.02", 1.56, 2.28], [220.7, -2.84, 3.01, "Pt 3.44", 1.15, 2.54], [280.7, -3.81, 2.95, "Pt 4.21", 1.27, 2.3], [310.7, -4.28, 2.92, "Pt 4.65", 1.58, 1.92], [352.7, null, null, null, 1.94, 1.37]]}}, "the_hardest_collision": {"about": "The step with the greatest force on the projectile, before anything had left. Its potential energy counts from the slab at rest and the projectile far away, and is a single point in each method on r²SCAN's structures. ", "fs": 118.7, "depth_Å": -1.63, "nearest_atom": "Pt", "distance_Å": 2.22, "r²SCAN_force_eV_per_Å": 10.1, "the_projectile's_kinetic_energy_eV": 1.86, "potential_energy_eV": {"r²SCAN": 3.64, "r²SCAN+rVV10": 3.28, "PBEsol": 2.91, "RPBE": 4.59}, "the_methods'_spread": "1.68 eV, which is 25% of the impact's energy"}, "starting_structure": {"about": "36 atoms at and beneath the first contact, relaxed in r²SCAN. All places are in Cartesian Å, with x and y from the aim, and z from the host's top. The line of flight crosses x = y = 0 at z = 2.00.", "cell": [[14.422, 2.776, 0.0], [-9.615, 11.102, 0.0], [0.0, 0.0, 23.0]], "atoms": ["Pt -1.46 -0.64 0.00", "Pt -1.45 2.14 0.00", "Pt 0.95 -2.03 0.00", "Pt 3.35 2.14 0.00", "Pt -3.86 0.75 0.00", "Pt -3.86 3.53 0.00", "Pt 3.35 -3.41 0.00", "Pt 3.35 4.91 0.00", "Pt 0.95 -4.80 0.00", "Pt 5.76 0.75 0.00", "Pt 0.95 6.30 0.00", "Pt 0.95 0.75 0.00", "Pt 0.95 3.53 0.00", "Pt 3.35 -0.64 0.00", "Pt -1.45 -3.41 0.00", "Pt -1.45 4.91 0.00", "Pt -3.86 -2.03 0.00", "Pt 0.15 -0.63 -2.33", "Pt 0.15 2.14 -2.33", "Pt 2.55 0.75 -2.33", "Pt -2.25 0.75 -2.33", "Pt 2.55 -2.02 -2.33", "Pt -2.25 -2.02 -2.33", "Pt 2.55 3.53 -2.33", "Pt -2.26 3.53 -2.33", "Pt 0.15 -3.41 -2.33", "Pt 0.15 4.92 -2.33", "Pt 4.96 -0.63 -2.33", "Pt 4.96 2.14 -2.33", "Pt -4.66 -0.64 -2.33", "Pt -4.66 2.14 -2.33", "Pt -0.65 0.76 -4.62", "Pt 1.75 -0.63 -4.62", "Pt 1.75 2.14 -4.62", "Pt -0.65 -2.02 -4.62", "Pt -0.65 3.53 -4.62"]}, "run_times": ["r²SCAN relaxation in VASP (140 atoms): 4,048 s on 32 vCPUs (AMD EPYC).", "single points of a free atom or molecule in VASP, in several spin states (r²SCAN) (1 atoms): 139 s on 16 vCPUs (AMD EPYC).", "a leg of a r²SCAN trajectory in VASP, 2 runs (141 atoms): 1,572 to 12,072 s each on 32 vCPUs (Intel Xeon).", "single points in VASP (r²SCAN, r²SCAN+rVV10, PBEsol, RPBE), 2 runs (140 to 141 atoms): 1,139 to 1,158 s each on 32 vCPUs (Intel Xeon).", "single points of a free atom or molecule in VASP, in several spin states (r²SCAN, r²SCAN+rVV10, PBEsol, RPBE) (1 atoms): 111 s on 16 vCPUs (AMD EPYC).", "r²SCAN single point in VASP, with Bader's charges by critic2 (140 atoms): 1,088 s on 32 vCPUs (Intel Xeon)."]}